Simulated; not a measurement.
{"formula": "Ca2Ni4InAs3", "space_group": "P-4m2", "property": "optical response and colour of a metal", "method": {"name": "r²SCAN", "program": "dft", "known_error": "In our tests on 21 metals, its reflectance near 633 nm missed the measured one by 4 percentage points in the median, but by 19 to 28 in copper, TiN and AuAl₂, and in an earlier test by 38 in VN."}, "notes": ["The spectrum is that of independent particles, without local fields or spin–orbit coupling. The free electrons' damping isn't calculated, but taken as 0.1 eV. The transitions between bands are smeared by 0.1 eV, and their lifetimes, which would smooth peaks and dips, are left out.", "A reflectance is a flat surface's at normal incidence, and the colour is that of its mirror reflection in daylight. They and ε are means over polarisations. The film is free-standing and has that mean ε, and the sunlight is AM1.5G. The sphere is far smaller than the wavelength, and a value for a range is a mean over photon energy. The dip is the lowest clear local minimum from 390 to 750 nm, and its place is only rough.", "The lowest plasmon is taken as the first energy at which ε₁ rises through zero with an ε₂ under 2, or under 5 if that zero is sharp. The strongest peak of energy loss can lie far higher. Over 8 eV ε₁ often grazes zero, so the plasmon can be many eV wide, and another zero could have counted. Its energy hasn't been tested against measurement."], "values": {"unscreened_plasma_energy_of_free_electrons_eV": 4.39, "least_unscreened_plasma_energy_over_polarisations_eV": 4.13, "polarisation_of_plasmon_and_onset": "none, as they are those of the mean ε", "lowest_plasmon_eV": 15.09, "interband_onset_eV": null, "reflectance_percent": {"450 nm": 31, "550 nm": 47, "633 nm": 55, "650 nm": 55}, "permittivity_at_633_nm": {"ε1": -4.5, "ε2": 12}, "dip_in_reflectance": {"wavelength_nm": 420, "reflectance_percent": 31}, "interband_ε2": {"0.5 eV": 49, "0.75 eV": 31, "1 eV": 24, "1.25 eV": 17, "1.5 eV": 14, "2 eV": 11, "3 eV": 7.0, "5 eV": 7.2}, "plasmonic_quality_−ε1/ε2_at_633_nm": 0.36, "colour_CIELAB": {"L*": 74, "a*": 3, "b*": 18, "C*": 18}, "sunlight_absorbed_by_an_opaque_piece_percent": 44, "daylight_through_a_10_nm_film_percent": 44, "width_of_hyperbolic_range_eV": 0.0, "absorption_of_a_small_sphere_in_water_um2_per_um3": {"400 to 700 nm": 26, "700 to 1350 nm": 7.8}, "mean_interband_ε2_from_800_to_2500_nm": 25}, "structure": {"cell": {"a": 4.1, "c": 9.999}, "sites": [["Ca", "2g", 0, 0.5, 0.2359], ["Ni", "1a", 0, 0, 0], ["Ni", "1b", 0.5, 0.5, 0], ["Ni", "2g", 0, 0.5, 0.6439], ["In", "1c", 0.5, 0.5, 0.5], ["As", "1d", 0, 0, 0.5], ["As", "2g", 0, 0.5, 0.8753]], "relaxed_in": "r²SCAN", "starting_structure": "a calculated one from the Alexandria database"}, "ground_state": {"method": "r²SCAN", "program": "dft", "energy_above_hull_meV_per_atom": 71, "magnetic_order": "none"}, "notes_on_the_results": {"notes": ["The free electrons' plasma energy is 4.39 eV (4.5 across c and 4.1 along c). The mean ε₁ first rises through zero at 2.56 eV, but with an ε₂ of 7.0 that is too damped to count as a plasmon. The lowest zero that is sharp, or has little loss, is the plasmon at 15.09 eV.", "Up to 8 eV, the mean ε₂ of the transitions between bands has local peaks of 9.2 at 4.6 eV and 8.2 at 6.5 eV. It is already over 1 at 0.3 eV, the lowest energy that is looked at, so no onset is given. A clear window, in which it stays under 1 just above the plasmon, is looked for only where the plasmon lies under 5 eV.", "At 633 nm, depending on the polarisation, it reflects 54% across c and 58% along c, a contrast of 4 points.", "Between 0.5 and 5 eV, a small sphere of it in water absorbs with its most prominent peak at 2.52 eV, where its cross-section for each volume is 33 μm² per μm³ and ε is −1.1 + 5.3i for the polarisation that absorbs most. By 5 eV that cross-section has risen further, to 63. The sphere's plasmon needs ε₁ near −3.5 and a small ε₂.", "From 6.51 eV to 6.80 eV, ε₁ is negative for one polarisation and positive for another, and that is the widest of several such stretches. But to count as hyperbolic it has to be larger in size than ε₂ in both, and no such range is 0.05 eV wide. Within that stretch it comes nearest at 6.60 eV, where ε is 1.1 + 7.1i across c and −1.2 + 9.1i along c."]}, "run_times": {"this_property": ["r²SCAN single point with independent-particle optics (10 atoms, 384 k-points, 192-point k-mesh for the optics, 159 bands, k·p interpolation between the k-points): 2.8 min on 4 vCPUs (Intel Xeon)."]}}